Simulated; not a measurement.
{"formula": "ZrTi5Ga3", "space_group": "P6_3/mcm", "property": "orbital make-up of the electronic states", "method": {"name": "r²SCAN, with Löwdin's projections of the states", "program": "our DFT code", "known_error": "In our tests on 61 crystals, our DFT code and VASP agreed within 0.05 eV on a centre and 1 point on a share nine times in ten, but another choice of orbitals often changes a share by 10 to 60% of itself, and typically moves a centre by 0.1 eV, or by 0.3 for an early metal's d and 0.7 for a metal's p."}, "notes": ["Our DFT code projects the states on free atoms' orbitals, made orthogonal by Löwdin's method, and our own script averages over energy, so counts and shares are approximate.", "A shell's centre is the mean energy of the middle 80% of its filled states, over all its element's atoms, and its marks are the means around their 10% and 90% points. Its count includes its share of the bonds, so a formally empty shell has one too.", "Energies are from the Fermi level, and states are counted down to −17 eV. A shell may have gaps between its marks, so its centre is a mean and needn't be a level. Weight in a distant band can pull a mark far out, and the centre too.", "Densities of states are of both spins, and are converged to about 5%, except beside narrow peaks and in dips. Those at the Fermi level are averaged over about 0.1 eV, so beside a steep edge they take in its tail.", "The rest of the states lies in shells that aren't named, such as most elements' outer s, or in no orbital, as between the atoms. Most metals' empty p shells aren't projected on, so their neighbours' counts and shares take in part of that weight.", "The remaining notes are on the crystal's structure and ground state.", "r²SCAN can give a metal moments that are too large, or that the real one lacks, and can choose the wrong order."], "values": {"filled_shells": {"Zr 4d": {"electrons_per_atom": 3.3, "centre_eV": -1.58, "lower_mark_eV": -4.8, "upper_mark_eV": -0.3}, "Ti 3d": {"electrons_per_atom": 2.9, "centre_eV": -1.39, "lower_mark_eV": -3.8, "upper_mark_eV": -0.3}, "Ga 4s": {"electrons_per_atom": 1.2, "centre_eV": -6.81, "lower_mark_eV": -8.0, "upper_mark_eV": -4.4}, "Ga 4p": {"electrons_per_atom": 2.7, "centre_eV": -2.38, "lower_mark_eV": -4.5, "upper_mark_eV": -1.0}}, "states_at_the_fermi_level_per_eV_per_atom": 0.77, "mean_states_per_eV_per_atom_in_ranges_from_the_fermi_level": {"−1.5 to 0 eV": 0.94, "−0.3 to 0 eV": 0.84, "0 to 0.3 eV": 0.96, "0 to 1.5 eV": 0.94}, "shares_at_the_fermi_level_percent": {"Ti 3d": 74, "Zr 4d": 13, "Ga 4p": 7, "Ga 4s": 1, "the rest": 5}, "states_at_the_fermi_level_per_eV_per_atom_of_its_element": {"Zr 4d": 0.9, "Ti 3d": 1.03, "Ga 4s": 0.016, "Ga 4p": 0.15}}, "structure": {"cell": {"a": 7.901, "c": 5.584}, "sites": [["Zr", "2b", 0, 0, 0], ["Ti", "4d", "1/3", "2/3", 0], ["Ti", "6g", 0.3399, 0, 0.25], ["Ga", "6g", 0.6659, 0, 0.25]], "relaxed_in": "r²SCAN", "starting_structure": "a calculated one from the Alexandria database"}, "ground_state": {"method": "r²SCAN", "program": "our DFT code", "energy_above_hull_meV_per_atom": 36, "magnetic_order": "antiferromagnetic"}, "notes_on_the_results": {"notes": ["Within 1.5 eV of the Fermi level the density of states, per eV and atom and averaged over about 0.1 eV, is highest (1.46) at the lower end of that range. Within 1.5 eV of the Fermi level it is lowest (0.31) at +0.45 eV."]}, "run_times": {"this_property": ["Our DFT code, r²SCAN single point with density of states, 2 runs (18 atoms, 175 k-points, 1,200-point k-mesh for the density of states, spin-polarised): 2.5 to 7.7 min each on 16 vCPUs."]}}